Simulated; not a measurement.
{"formula": "LaNiIrO6", "space_group": "P312", "property": "dielectric response", "method": {"name": "r²SCAN+U (U = 2.4 eV on Ni) finite displacements for the vibrations and the Born charges, by forces and Berry phases, and HSE06 perturbation theory for the electronic permittivity, at 0 K, in its magnetic order and averaged over that order's domains", "program": "dft", "known_error": "In our tests of this method on magnetic insulators in which HSE06 gave a value, most of them with a U, the electronic permittivity was typically 5% from the measured one (12 crystals, whose mean errors reached 10%), and the static one typically 7% (15, many measured at room temperature, whose mean errors reached 21%), but no tested crystal had a moment on a 4d or 5d metal."}, "notes": ["Perturbation theory here doesn't take r²SCAN with spin, so the electronic permittivity is HSE06's, on the same structure.", "The indices and the reflectance, at normal incidence, hold well below the gap and above the vibrations, and the polarisability is by Clausius and Mossotti's relation. A single permittivity is a mean over directions, and the single index and the reflectance follow from the mean electronic permittivity. The principal indices are listed lowest first, and the birefringence is their spread.", "Tensors have x along a and y in the plane of a and b, and a Born tensor is that of the atom at its site's listed position, with a row for each direction of the field.", "The listed frequencies are harmonic, at Γ and transverse, with each degenerate set given once. Stability away from Γ wasn't calculated.", "The values leave out spin–orbit coupling.", "The remaining notes are on the crystal's structure and ground state.", "With spin–orbit coupling a gap in r²SCAN+U is usually too narrow, so it needn't be nearer the real one than the gap without.", "The magnetic orders were compared without spin–orbit coupling, which is strong on Ir, and can change which is lowest.", "r²SCAN+U can choose the wrong magnetic order, or give one to a crystal that really has none."], "caution": "Some of these results are doubtful; see the notes after them.", "values": {"static_permittivity": 22.5, "electronic_permittivity": 6.79, "ionic_permittivity": 15.7, "refractive_index": 2.61, "principal_refractive_indices": [2.246, 2.768, 2.768], "birefringence": 0.522, "reflectance_below_the_gap": 0.198, "electronic_polarisability_Å3_per_formula_unit": 18.4, "static_permittivity_tensor": [[23.4, 0, 0], [0, 23.4, 0], [0, 0, 20.7]], "electronic_permittivity_tensor": [[7.66, 0, 0], [0, 7.66, 0], [0, 0, 5.04]], "born_charges_e": [{"site": "La", "mean": 5.18, "tensor": [[4.4, 0, 0], [0, 4.4, 0], [0, 0, 6.73]]}, {"site": "Ni", "mean": 2.75, "tensor": [[3.75, 0, 0], [0, 3.75, 0], [0, 0, 0.76]]}, {"site": "Ir", "mean": 6.65, "tensor": [[7.78, 0, 0], [0, 7.78, 0], [0, 0, 4.39]]}, {"site": "O", "mean": -2.43, "tensor": [[-1.85, -0.51, 0.89], [-0.61, -3.46, 0.66], [1.1, 0.51, -1.98]]}], "infrared_active_frequencies_cm-1": [108, 115, 198, 225, 247, 277, 313, 405, 468, 486, 566, 577, 606], "permittivity_that_each_adds": [5.5, 3.59, 0.17, 0.01, 0.64, 1.06, 0.02, 0.0, 3.09, 0.24, 0.27, 0.58, 0.52], "other_optical_frequencies_cm-1": [324, 506, 735], "highest_polar_longitudinal_frequency_cm-1": 699}, "structure": {"cell": {"a": 5.102, "c": 5.193}, "sites": [["La", "1a", 0, 0, 0], ["Ni", "1d", "1/3", "2/3", 0.5], ["Ir", "1f", "2/3", "1/3", 0.5], ["O", "6l", 0.3718, 0.0044, 0.7056]], "relaxed_in": "r²SCAN+U (U = 2.4 eV on Ni)", "starting_structure": "a calculated one from the Alexandria database"}, "ground_state": {"method": "r²SCAN+U", "program": "dft", "energy_above_hull_meV_per_atom": 42, "magnetic_order": "antiferromagnetic", "kind_of_order_is_decided_in_this_method": false}, "notes_on_the_results": {"notes": ["Of the 15.7 that the ions add to the mean permittivity, 5.50 comes from the vibration at 108 cm⁻¹ (kinetic energy 69% La, 15% Ir and 12% O), 3.59 from that at 115 cm⁻¹ (57% La and 33% O) and 3.09 from that at 468 cm⁻¹ (79% O and 15% Ni). The polar vibrations' mean frequency, weighted by what each adds and taken over inverse squares, is 141 cm⁻¹.", "The lowest optical vibration's kinetic energy is 69% La, 15% Ir and 12% O, and the highest one's 100% O.", "In this method a strain lowers the structure's energy, so it is mechanically unstable, and these values are for it undistorted.", "Where the gap without exact exchange is narrow or closed, as it is here, HSE06's electronic permittivity can be far off.", "For comparison, the crystal was relaxed again and calculated wholly in PBEsol, with a U of 2.5 eV on Ir and 6.2 eV on Ni. Its volume there is 0.6% smaller. Its gap on the k-mesh is then 0.38 eV. That gives a mean electronic permittivity of 14.91 and a static one of 30.8, with the lowest vibration at 109 cm⁻¹. That relaxation, and any run in PBEsol with phonons or Berry phases, count in this record's times, but not in its values.", "The remaining notes are on the crystal's structure and ground state.", "The magnetic order is undecided, since the states that were compared may fill their orbitals differently.", "In its magnetic order, a distortion strains the crystal by up to 1.6% and shifts atoms by up to 0.06 Å, which is averaged out in the structure that is given.", "The crystal has moments on Ir, which has no U, and in our tests on such compounds the gap in r²SCAN+U was typically a third of HSE06's."]}, "run_times": {"this_property": ["r²SCAN+U finite-difference Γ-point phonons with their ground state (18 atoms, 168 k-points, spin-polarised): 12 min on 16 vCPUs (AMD EPYC).", "r²SCAN+U single point with Berry-phase polarisation, 28 runs (18 atoms, 280 k-points, spin-polarised): 37 s to 3.1 min each on 16 vCPUs, summing to 38 min.", "HSE06 single point (18 atoms, 36 k-points, spin-polarised): 7.0 min on 16 vCPUs (AMD EPYC).", "HSE06 DFPT permittivity and Born charges with their ground state (18 atoms, 36 k-points, further k-points of its own for the field's response, spin-polarised): 4.7 min on 32 vCPUs (AMD EPYC).", "PBEsol+U single point, 12 runs (18 atoms, spin-polarised): from 11 s (24 k-points, light settings) to 30 s (48 k-points) on 4 vCPUs (AMD EPYC), summing to 4.1 min.", "PBEsol+U single point, 2 runs (18 atoms, spin-polarised): 21 s (168 k-points) and 29 s (192 k-points) on 16 vCPUs (AMD EPYC).", "PBEsol+U search for the lowest filling of the orbitals, 2 runs (18 atoms, 12 k-points, spin-polarised, light settings): 10 to 57 s each on 4 vCPUs (AMD EPYC).", "PBEsol+U relaxation (18 atoms, 90 k-points, spin-polarised, 8 steps): 26 s on 16 vCPUs (AMD EPYC).", "PBEsol+U single point with band energies, 3 runs (18 atoms, 168 k-points, spin-polarised): from 12 s (bands at 11 k-points) to 56 s (bands at 201 k-points) on 16 vCPUs (AMD EPYC), summing to 88 s.", "PBEsol+U DFPT Γ-point phonons, permittivity and Born charges with their ground state (18 atoms, 168 k-points, further k-points of its own for the field's response, spin-polarised): 4.5 min on 16 vCPUs (AMD EPYC).", "Together these used 20 vCPU-hours."]}}